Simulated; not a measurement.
{"formula": "Li2TiN2", "space_group": "P-3m1", "property": "effective masses", "method": {"name": "r²SCAN without spin–orbit coupling or phonons, as the bare bands' conductivity masses, averaged over each edge's carriers at 300 K", "program": "The DFT code and BoltzTraP2 26.3.1", "known_error": "In our tests against HSE06 with spin–orbit coupling, r²SCAN's mean masses were 8% off for the electrons of 12 semiconductors and 13% off for the holes of nine, which were mostly too light."}, "notes": ["A carrier's mass is the harmonic mean over directions.", "The distance to the next band is the least at one k-point, among the states within 0.1 eV of the edge.", "The remaining notes are on the crystal's structure and ground state.", "The gap in r²SCAN is typically 20 to 30% too narrow, by our tests."], "values": {"electron_mass_mₑ": 0.88, "electron_masses_by_direction_mₑ": {"in the ab plane": 0.67, "along c": 2.4}, "electron_density_of_states_mass_mₑ": 2.6, "effective_density_of_conduction_states_at_300_K_per_cm3": 1e+20, "conduction_bottom_at": "L", "distance_to_the_next_conduction_band_eV": 1.75, "hole_mass_mₑ": 0.5, "hole_masses_by_direction_mₑ": {"in the ab plane": 0.34, "along c": 4.8}, "hole_density_of_states_mass_mₑ": 1.3, "effective_density_of_valence_states_at_300_K_per_cm3": 3.7e+19, "valence_top_at": "Γ", "distance_to_the_next_valence_band_eV": 0.0}, "structure": {"cell": {"a": 3.065, "c": 5.372}, "sites": [["Li", "2d", "1/3", "2/3", 0.3702], ["Ti", "1a", 0, 0, 0], ["N", "2d", "1/3", "2/3", 0.788]], "relaxed_in": "r²SCAN", "starting_structure": "a calculated one from the Materials Project"}, "ground_state": {"method": "r²SCAN", "program": "dft", "energy_above_hull_meV_per_atom": 22, "magnetic_order": "none"}, "notes_on_the_results": {"notes": ["Two bands meet at the valence top, to within 5 meV.", "The remaining notes are on the crystal's structure and ground state.", "The crystal lies 22 meV per atom above another structure of this formula, one from our own calculations in space group Pmma."]}, "run_times": {"this_property": ["r²SCAN single point with band energies, 5 runs (5 atoms, 243 k-points): from 4 s (bands at 294 k-points) to 6 s (bands at 251 k-points) on 4 vCPUs (Intel Xeon), summing to 25 s.", "BoltzTraP2, band interpolation and Boltzmann transport (5 atoms, 4 bands, 666 irreducible k-points): 16 s on 4 vCPUs (AMD EPYC).", "Together these used 2.7 vCPU-minutes."]}}